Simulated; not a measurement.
{"formula": "Ta1.25Nb0.75O5", "space_group": "C2/c", "property": "random alloy", "of": {"alloy": "(Ta1-xNbx)2O5", "x": 0.375}, "method": {"name": "r²SCAN on a special quasirandom cell of 112 atoms, at 0 K and without the entropy of mixing; the gap is HSE06's without spin–orbit coupling, self-consistent on one k-point, plus what a dense mesh adds in the end members, and with degenerate band edges averaged", "program": "The DFT code, and icet 4.0 for the arrangement", "known_error": "In our tests on 35 oxides of early transition metals to which it gave over 4 eV, HSE06's gap was always wider than the measured one, mostly an edge of absorption, by 1.0 eV on average; in 15 alloys, mostly of tetrahedral semiconductors, its bowing was 0.2 eV off on average."}, "notes": ["A point with no name holds a band edge of an end member, and in the alloy may lie on a valley's slope.", "The distances are means over each shared site's 6 nearest atoms.", "The formation energy is relative to bcc Ta, bcc Nb and O₂ molecules.", "Our list of phases has no other structure of this formula, so none was compared.", "Coordinates of k are in the reciprocal axes of the conventional cell."], "structure": {"cell": {"a": 12.813, "b": 4.876, "c": 5.548, "beta": 104.06}, "sites": [[{"Ta": 0.625, "Nb": 0.375}, "8f", 0.1403, 0.2449, 0.2604], ["O", "4e", 0, 0.104, 0.25], ["O", "8f", 0.1102, 0.4456, 0.9747], ["O", "8f", 0.2051, 0.0704, 0.6278]], "relaxed_in": "r²SCAN", "starting_structure": "one between the relaxed Ta2O5 and Nb2O5, both begun in the structure of Ta2O5, which is a calculated one from the Open Quantum Materials Database"}, "values": {"band_gap_eV": 4.37, "band_gap_with_spin_orbit_eV": 4.36, "gap_type": "indirect", "valence_top_at": "Γ", "conduction_bottom_at": "near k = (0.78, 0.01, −0.27)", "least_direct_gap_eV": 4.57, "gaps_to_the_conduction_edge_at_other_points_eV": {"near k = (0.17, 0.44, −0.08)": 4.41, "zone-boundary point k = (0.5, 0.5, 0)": 4.45, "near k = (0, 0.56, 0)": 4.47, "zone-boundary point k = (1, 0, 0)": 4.62}, "bowing_at_this_x_eV": 0.76, "end_members_gaps_in_this_structure_eV": {"Ta2O5": 4.73, "Nb2O5": 4.1}, "mixing_energy_meV_per_atom": 1.2, "interaction_parameter_eV_per_shared_site": 0.017, "formation_energy_eV_per_atom": -3.014, "density_g_per_cm3": 7.43, "volume_Å3_per_atom": 12.01, "volume_above_vegards_law_percent": 0.0, "mean_nearest_neighbour_distances_Å": {"Ta–O": 2.0, "Nb–O": 2.01}}, "ground_state": {"method": "r²SCAN", "program": "dft", "energy_above_hull_meV_per_atom": 3}, "notes_on_the_results": {"notes": ["The bowing is of the gap from Γ to near k = (0.78, 0.01, −0.27), which is 4.82 eV in Ta2O5 and 4.10 in Nb2O5.", "The structure is the supercell's average, in Ta2O5's symmetry, and the atoms lie up to 0.04 Å from its sites. A learned potential took the relaxation's first steps, and DFT finished it."]}, "run_times": {"this_property": ["r²SCAN single point, 7 runs (14 atoms): from 5 s (48 k-points) to 28 s (60 k-points, spin-polarised) on 4 vCPUs (Intel Xeon), summing to 1.8 min.", "r²SCAN relaxation, 3 runs: from 11 s (14 atoms, 60 k-points, 8 steps) to 8.3 min (112 atoms, 2×2×2 k-mesh, 7 steps) on 16 vCPUs, summing to 8.7 min.", "r²SCAN single point with band energies, 3 runs: from 6 s (14 atoms, 60 k-points, bands at 134 k-points) to 1.7 min (112 atoms, 1 k-point, bands at 8 k-points) on 16 vCPUs, summing to 1.9 min.", "r²SCAN single point with band energies, 6 runs (14 atoms): from 5 s (8 k-points, bands at 6 k-points) to 11 s (60 k-points, bands at 27 k-points) on 4 vCPUs (Intel Xeon), summing to 49 s.", "r²SCAN+SOC single point with band energies (14 atoms, 48 k-points, bands at 12 k-points): 28 s on 16 vCPUs (Intel Xeon).", "r²SCAN+SOC single point with band energies, 2 runs (14 atoms, 8 k-points, bands at 6 k-points): 36 to 42 s each on 4 vCPUs (Intel Xeon).", "The learned potential PET-MAD, first guess at the structure, which DFT may not use (14 atoms): 10 s on 4 vCPUs (Intel Xeon).", "The learned potential PET-MAD, relaxations of the shaken end members, with the choice of their supercell (112 atoms): 32 s on 4 vCPUs (Intel Xeon).", "HSE06 single point with band energies, 4 runs (14 atoms, bands at 6 k-points): from 36 s (36 k-points) to 58 s (8 k-points) on 16 vCPUs (AMD EPYC), summing to 3.1 min.", "icet and the learned potential PET-MAD, search for a special quasirandom structure, and its relaxation to start DFT from (112 atoms): 39 s on 4 vCPUs (Intel Xeon).", "HSE06 single point with unfolded bands (112 atoms, 1 k-point, bands at 6 k-points): 23 min on 16 vCPUs (AMD EPYC).", "Together these used 10 vCPU-hours.", "Of these, the runs added for a random alloy's supercell used 10 vCPU-hours.", "Its runs, timed or not, include those on its pure end members."]}}